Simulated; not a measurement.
{"material": "amorphous SiO₂/largely crystalline HfO₂ with an oxide layer of 75% B and 25% Pm", "family": "dipole layers between amorphous silica and largely crystalline hafnia", "design": {"dopant": "B", "codopant": "Pm", "share": 25}, "added_cations_1e14_per_cm2": {"B": 5.44, "Pm": 1.81}, "method": "Learned potentials made this structure. NEP89 quenched the two films, and PET-MAD relaxed them, and then, with every mass set to 25 u, melted the middle of the stack at 5000 K, held it at 3200 K for 4.5 ps, cooled it to 1400 K in 9 ps and then to 100 K, and relaxed it. r²SCAN in our DFT code at 500 eV (PAW, Γ point, dipole correction) then relaxed it for up to 12 steps, towards 0.12 eV/Å. Atoms tagged 0 stayed where the potentials put them, and those tagged 2 moved as one body. The undoped stacks' and crystalline oxides' values were calculated beforehand in our DFT code, with the same PAW files. A threshold shift is the vacuum step of a blank, which is the same stack with a layer of HfO₂, less this stack's. The learned potential is poor for open 4f shells, so it melted La in place of Pm, and only the DFT relaxation tells the two apart. There Pm is trivalent, with its 4f electrons held in the core, so their levels are left out of the gap.", "check_against_measurements": "This method missed its check: for six elements, differences between mean shifts were 0.32 V off, where 0.25 was allowed and predicting no change gives 0.44. That supports a large change's direction, and not its size. The other quantities are unchecked. No measured shift was compared for B. No measured shift was compared for Pm.", "limits": "There is no silicon channel, gate metal or fixed charge, and the layer was put at the interface by hand. The potentials have no explicit long-range electrostatics. PET-MAD's energies favour large dipoles more than r²SCAN's do, so it probably exaggerates differences between layers. The slab's free faces can set its gap. The melt's height is fixed by an assumed volume for each oxide, which the added thickness mostly repeats.", "note": "This is one small glass. Its step scatters from glass to glass by 0.6 to 1.2 V, depending on the layer, so only the mean of many is a prediction. A state's shares are as our DFT code divides it among the atoms, and another division would give other shares.", "caution": "Some of these results are doubtful; see the notes after them.", "zero_of_the_shifts": "The blank only adds HfO₂ to HfO₂, which should shift nothing, yet its vacuum step lies 0.26 ± 0.05 V from that of the stack with no layer, for an unknown cause. So the zero of these shifts is unsure by about that much, and those from the blank were mostly more negative than the measured ones.", "threshold_shift_of_all_cells_V": {"mean": -0.311, "standard_error": 0.077, "cells": 128, "mean_from_the_stack_with_no_layer": -0.047}, "r2SCAN": {"vacuum_step_hafnia_less_silica_eV": -1.624, "slab_gap_eV": 4.247, "highest_filled_state_shares": {"O": 0.93, "Si": 0.0, "Hf": 0.01, "B": 0.03, "Pm": 0.03}, "lowest_empty_state_shares": {"O": 0.4, "Si": 0.0, "Hf": 0.6, "B": 0.0, "Pm": 0.0}, "threshold_shift_V": 0.648, "largest_force_left_eV_per_angstrom": 0.073, "dopants": {"B": {"effective_coordination_number": 2.95, "oxygen_bond_angstrom": 1.374, "share_of_its_oxygens_on_Si": 0.25, "share_of_its_oxygens_on_Hf": 0.5}, "Pm": {"effective_coordination_number": 4.92, "oxygen_bond_angstrom": 2.37, "share_of_its_oxygens_on_Si": 0.2, "share_of_its_oxygens_on_Hf": 0.8}}, "Si_O_Si_bridges": 45, "oxygens_on_one_Si": 6, "O_O_bonds": 0}, "structure_from_the_learned_potentials": {"cell_angstrom": [10.5, 10.5, 29.0], "elements": "O O O O O O Si O Si Si Si O O O O O Si Si Si O O O O O O Si Si Si O O O Si O O O O Si O O O O Si O O O O Si Si O O Si Si O O Si O O O O O Si Si Si Si O O O Si O O O Si O O Hf O O Hf O Hf O O O Hf O Hf O O O O Hf O Hf Hf Hf Hf O O O O O O Hf O O O Hf O Hf O O O O Hf O O Hf Hf O O O Hf O O Hf O Hf O O O Hf Hf O O O Hf Hf O O O O Hf O O O B B O O B O O O O B Pm O B O O O Pm O B", "tags": "10111001101101000101001001100010000101111001000010001111001111100101010121112212222122111221211121121122211112112222121221122112211122122111222111111111111111111111", "positions_angstrom": [[7.8, 2.65, 9.809], [5.072, 6.774, 6.518], [5.77, 5.906, 9.869], [8.066, 4.409, 11.782], [1.518, 8.292, 11.766], [7.881, 7.636, 6.181], [1.552, 8.604, 6.523], [8.31, 1.702, 12.141], [4.216, 5.494, 9.802], [4.148, 9.952, 6.356], [8.3, 0.129, 11.708], [3.458, 6.619, 10.708], [2.979, 3.093, 6.425], [3.552, 2.141, 12.226], [3.766, 5.393, 8.248], [9.77, 1.144, 8.613], [4.413, 2.364, 6.657], [5.733, 9.05, 12.379], [8.202, 1.289, 9.016], [3.999, 4.034, 10.441], [1.189, 4.68, 8.007], [5.832, 3.13, 6.349], [1.857, 0.294, 12.13], [2.469, 7.542, 7.388], [9.342, 5.638, 5.46], [1.925, 6.866, 11.127], [3.415, 0.598, 11.837], [9.357, 4.074, 5.906], [6.7, 7.83, 8.372], [0.802, 9.751, 7.387], [1.132, 6.707, 9.747], [0.252, 5.694, 8.868], [4.373, 0.968, 5.808], [9.897, 6.681, 7.868], [2.63, 5.498, 5.925], [8.017, 6.888, 10.571], [3.447, 0.871, 8.81], [9.745, 9.956, 12.053], [0.679, 9.865, 9.951], [5.984, 2.913, 11.763], [1.47, 5.852, 12.325], [7.42, 2.819, 6.629], [1.883, 1.278, 8.627], [4.122, 4.601, 12.955], [0.444, 3.66, 5.819], [4.423, 2.023, 8.245], [1.805, 4.212, 6.55], [0.62, 0.262, 8.626], [7.122, 9.879, 12.522], [3.784, 10.035, 7.948], [9.432, 7.019, 6.328], [6.34, 7.835, 6.795], [4.422, 10.057, 12.62], [9.797, 5.012, 9.988], [6.586, 7.302, 9.916], [3.501, 7.267, 15.092], [8.34, 2.939, 5.22], [7.462, 1.465, 7.562], [5.588, 7.978, 13.574], [3.823, 0.446, 10.298], [4.462, 3.422, 11.868], [8.892, 5.657, 11.183], [5.142, 7.342, 15.013], [3.541, 6.37, 6.973], [8.438, 3.956, 7.305], [7.925, 0.076, 10.085], [2.795, 9.296, 5.651], [7.549, 2.936, 11.39], [5.598, 9.187, 6.231], [0.612, 6.859, 14.321], [0.24, 7.899, 5.784], [0.781, 9.722, 11.557], [7.854, 3.053, 21.761], [5.44, 8.429, 16.199], [2.09, 6.128, 16.261], [9.141, 6.581, 18.195], [7.854, 10.054, 21.762], [4.016, 1.299, 22.259], [3.15, 4.571, 15.234], [1.35, 6.548, 23.354], [7.898, 1.301, 23.719], [10.382, 6.55, 21.96], [10.381, 3.05, 21.962], [5.019, 4.9, 18.468], [2.645, 4.799, 23.73], [1.35, 3.048, 23.354], [1.141, 6.582, 18.121], [3.91, 8.224, 20.051], [2.23, 1.4, 16.033], [7.897, 4.801, 23.717], [6.605, 3.048, 23.348], [3.798, 4.854, 20.161], [9.268, 4.8, 22.246], [2.358, 3.138, 19.684], [3.734, 2.664, 16.263], [7.915, 9.958, 19.551], [0.204, 1.299, 23.774], [9.058, 4.756, 20.109], [8.731, 1.311, 20.038], [5.458, 1.298, 23.78], [4.954, 1.227, 16.938], [9.155, 8.34, 20.104], [1.351, 10.048, 23.354], [0.204, 4.8, 23.776], [2.604, 6.552, 21.772], [1.006, 10.168, 18.37], [10.409, 4.859, 18.362], [6.547, 4.727, 19.787], [5.214, 8.369, 18.246], [10.38, 10.048, 21.963], [1.32, 8.253, 19.951], [3.267, 1.288, 20.016], [5.128, 10.049, 21.967], [6.604, 6.548, 23.348], [2.645, 1.302, 23.731], [5.457, 8.298, 23.779], [2.466, 6.567, 19.684], [9.268, 1.299, 22.247], [0.672, 2.783, 18.703], [2.603, 3.053, 21.771], [7.855, 6.553, 21.761], [7.688, 6.523, 19.584], [3.615, 6.383, 17.886], [2.645, 8.301, 23.728], [4.017, 8.298, 22.257], [6.186, 6.539, 18.127], [10.434, 8.329, 18.413], [5.458, 4.799, 23.779], [7.897, 8.3, 23.716], [5.957, 5.945, 15.148], [2.567, 9.901, 19.566], [7.81, 3.114, 19.628], [0.203, 8.298, 23.776], [5.129, 3.049, 21.967], [7.691, 4.42, 15.703], [6.605, 10.048, 23.349], [9.268, 8.299, 22.246], [0.777, 4.662, 16.566], [5.56, 4.157, 16.682], [6.67, 8.32, 19.732], [5.129, 6.548, 21.965], [4.016, 4.798, 22.258], [2.603, 10.055, 21.772], [9.0, 9.744, 17.901], [3.505, 9.428, 17.847], [8.336, 3.395, 16.38], [5.763, 1.118, 18.016], [1.275, 4.907, 19.92], [8.764, 2.27, 15.844], [3.964, 4.093, 14.214], [9.662, 6.307, 12.479], [6.138, 10.346, 18.458], [5.822, 8.355, 10.905], [6.243, 2.192, 18.731], [0.787, 8.162, 14.873], [10.473, 1.331, 17.037], [4.594, 2.912, 14.498], [6.412, 4.851, 15.84], [1.038, 8.04, 16.251], [8.655, 3.629, 17.777], [3.429, 3.545, 18.046], [3.054, 9.752, 15.58], [1.032, 9.319, 14.302], [0.4, 6.34, 13.038]]}, "structure_after_r2SCAN": {"cell_angstrom": [10.5, 10.5, 29.0], "elements": "O O O O O O Si O Si Si Si O O O O O Si Si Si O O O O O O Si Si Si O O O Si O O O O Si O O O O Si O O O O Si Si O O Si Si O O Si O O O O O Si Si Si Si O O O Si O O O Si O O Hf O O Hf O Hf O O O Hf O Hf O O O O Hf O Hf Hf Hf Hf O O O O O O Hf O O O Hf O Hf O O O O Hf O O Hf Hf O O O Hf O O Hf O Hf O O O Hf Hf O O O Hf Hf O O O O Hf O O O B B O O B O O O O B Pm O B O O O Pm O B", "tags": "10111001101101000101001001100010000101111001000010001111001111100101010121112212222122111221211121121122211112112222121221122112211122122111222111111111111111111111", "positions_angstrom": [[7.838, 2.658, 9.799], [5.072, 6.774, 6.518], [5.792, 5.88, 9.855], [8.062, 4.399, 11.782], [1.503, 8.258, 11.745], [7.881, 7.636, 6.181], [1.552, 8.604, 6.523], [8.338, 1.695, 12.136], [4.235, 5.479, 9.795], [4.148, 9.952, 6.356], [8.313, 0.12, 11.713], [3.483, 6.611, 10.697], [2.979, 3.093, 6.425], [3.562, 2.097, 12.178], [3.766, 5.393, 8.248], [9.77, 1.144, 8.613], [4.413, 2.364, 6.657], [5.765, 9.006, 12.359], [8.202, 1.289, 9.016], [4.008, 4.015, 10.42], [1.189, 4.68, 8.007], [5.832, 3.13, 6.349], [1.869, 0.256, 12.114], [2.469, 7.542, 7.388], [9.342, 5.638, 5.46], [1.945, 6.846, 11.101], [3.429, 0.545, 11.826], [9.357, 4.074, 5.906], [6.7, 7.83, 8.372], [0.802, 9.751, 7.387], [1.153, 6.701, 9.722], [0.252, 5.694, 8.868], [4.373, 0.968, 5.808], [9.897, 6.681, 7.868], [2.63, 5.498, 5.925], [8.028, 6.878, 10.574], [3.447, 0.871, 8.81], [9.755, 9.936, 12.064], [0.673, 9.858, 9.944], [6.0, 2.841, 11.696], [1.498, 5.804, 12.273], [7.42, 2.819, 6.629], [1.883, 1.278, 8.627], [4.202, 4.518, 12.946], [0.444, 3.66, 5.819], [4.423, 2.023, 8.245], [1.805, 4.212, 6.55], [0.62, 0.262, 8.626], [7.13, 9.869, 12.521], [3.784, 10.035, 7.948], [9.432, 7.019, 6.328], [6.34, 7.835, 6.795], [4.432, 9.989, 12.616], [9.805, 5.006, 9.987], [6.602, 7.28, 9.908], [3.633, 7.064, 15.005], [8.34, 2.939, 5.22], [7.462, 1.465, 7.562], [5.667, 7.879, 13.509], [3.834, 0.403, 10.285], [4.489, 3.366, 11.821], [8.898, 5.642, 11.184], [5.273, 7.154, 14.925], [3.541, 6.37, 6.973], [8.438, 3.956, 7.305], [7.932, 0.078, 10.092], [2.795, 9.296, 5.651], [7.57, 2.92, 11.379], [5.598, 9.187, 6.231], [0.676, 6.774, 14.292], [0.24, 7.899, 5.784], [0.784, 9.697, 11.544], [8.009, 2.812, 21.661], [5.554, 8.231, 16.122], [2.245, 5.921, 16.204], [9.29, 6.369, 18.107], [8.008, 9.813, 21.662], [4.17, 1.058, 22.159], [3.284, 4.362, 15.221], [1.505, 6.307, 23.254], [8.052, 1.06, 23.619], [10.537, 6.309, 21.86], [10.536, 2.809, 21.862], [5.18, 4.652, 18.371], [2.799, 4.558, 23.63], [1.505, 2.807, 23.254], [1.277, 6.354, 18.048], [4.077, 7.977, 19.956], [2.4, 1.136, 15.95], [8.052, 4.56, 23.617], [6.759, 2.807, 23.248], [3.95, 4.608, 20.058], [9.422, 4.558, 22.146], [2.5, 2.892, 19.572], [3.895, 2.413, 16.162], [8.093, 9.738, 19.436], [0.359, 1.058, 23.674], [9.217, 4.516, 20.011], [8.886, 1.082, 19.944], [5.612, 1.057, 23.68], [5.125, 0.971, 16.8], [9.323, 8.129, 20.002], [1.505, 9.807, 23.254], [0.358, 4.559, 23.676], [2.758, 6.311, 21.673], [1.16, 9.972, 18.313], [10.55, 4.631, 18.25], [6.699, 4.484, 19.697], [5.38, 8.143, 18.183], [10.535, 9.808, 21.863], [1.488, 8.021, 19.86], [3.426, 1.056, 19.922], [5.283, 9.808, 21.867], [6.759, 6.307, 23.248], [2.8, 1.061, 23.631], [5.612, 8.057, 23.679], [2.618, 6.321, 19.592], [9.422, 1.058, 22.147], [0.832, 2.537, 18.536], [2.757, 2.812, 21.671], [8.01, 6.312, 21.661], [7.844, 6.284, 19.486], [3.757, 6.128, 17.792], [2.8, 8.06, 23.628], [4.171, 8.057, 22.157], [6.327, 6.308, 18.053], [10.607, 8.118, 18.332], [5.612, 4.558, 23.679], [8.051, 8.059, 23.616], [6.121, 5.774, 15.053], [2.717, 9.672, 19.486], [7.965, 2.879, 19.52], [0.358, 8.057, 23.676], [5.283, 2.808, 21.867], [7.834, 4.175, 15.576], [6.759, 9.807, 23.249], [9.423, 8.058, 22.146], [0.895, 4.48, 16.447], [5.716, 3.965, 16.569], [6.851, 8.093, 19.636], [5.284, 6.307, 21.865], [4.17, 4.557, 22.158], [2.757, 9.814, 21.672], [9.187, 9.546, 17.797], [3.661, 9.193, 17.78], [8.506, 3.182, 16.291], [5.932, 0.876, 17.886], [1.428, 4.651, 19.804], [9.003, 2.056, 15.821], [4.089, 3.939, 14.178], [9.691, 6.274, 12.472], [6.304, 10.112, 18.353], [5.836, 8.348, 10.874], [6.411, 1.958, 18.591], [0.967, 8.036, 14.858], [10.724, 1.072, 16.912], [4.738, 2.755, 14.4], [6.573, 4.651, 15.725], [1.272, 7.881, 16.226], [8.765, 3.478, 17.687], [3.597, 3.28, 17.948], [3.242, 9.49, 15.59], [1.234, 9.207, 14.324], [0.438, 6.284, 13.007]]}, "notes_on_the_results": {"known_limit": "Where our DFT code holds a lanthanide's 4f shell in the core, it uses pslibrary's PAW files with an added f projector. That projector was set by agreement with VASP, so a repeat in VASP isn't wholly independent. "}, "run_times": ["melt and quench of 2 cells with the learned potential PET-MAD, 64 runs (164 atoms): 3,337 to 7,454 s each on 4 vCPUs (AMD EPYC).", "r²SCAN relaxation in our DFT code, 128 runs (164 atoms): 127 to 736 s each on 16 vCPUs (AMD EPYC, Intel Xeon).", "HSE06 single point in our DFT code, 4 runs (164 atoms): 388 to 731 s each on 16 vCPUs (AMD EPYC, Intel Xeon)."]}